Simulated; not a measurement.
{"formula": "FeCoNi3", "space_group": "Cmcm", "property": "magnetocrystalline anisotropy and orbital moments", "method": {"name": "r²SCAN with spin–orbit coupling, in the projected form, by second variation, summed by tetrahedra", "program": "dft", "known_error": "On 20 ferromagnetic metals in our tests, given their measured structures and orders, it had the measured easy direction for 16 and the anisotropy constant within a factor of two for 10, but another order can reverse its sign. r²SCAN has no unique form for spins that can tilt. On 60 random magnets with small cells, in the DFT code but with smearing, older PAW data and coarser k-meshes, the spin–orbit part in its multicollinear form, which we trust less, differed from the projected form's by a median of 21%, and had the other sign for 6. In the projected form, second variation came within 10% of self-consistent runs for 56 of the 58 of those that had both."}, "notes": ["The anisotropy field is 2K/M, the magnetic hardness is √(K/μ₀M²), and the bound on the energy product is for a coercivity as large as that field.", "The anisotropy is for 0 K, and includes the dipolar energy. We haven't tested the orbital moments against measurements.", "An element's sites are numbered as they come in the structure.", "The remaining notes are on the crystal's structure and ground state.", "r²SCAN puts the magnetic metals Cr, Fe and Co too low in energy beside many of their compounds, so one that has been made can seem unstable, most of all where that element is among its competing phases.", "r²SCAN can give a metal moments that are too large, or that the real one lacks, and can choose the wrong order."], "caution": "Some of these results are doubtful; see the notes after them.", "structure": {"cell": {"a": 3.563, "b": 17.365, "c": 3.497}, "sites": [["Fe", "4c", 0, 0.1496, 0.25], ["Co", "4c", 0, 0.9508, 0.25], ["Ni", "4c", 0, 0.3508, 0.25], ["Ni", "4c", 0, 0.5494, 0.25], ["Ni", "4c", 0, 0.7496, 0.25]], "relaxed_in": "r²SCAN", "starting_structure": "a calculated one from the Alexandria database"}, "values": {"anisotropy_constant_MJ_per_m3": 0.13, "anisotropy_energy_meV_per_magnetic_atom": 0.0091, "easy_axis": "c", "hard_axis": "b", "direction_is_clear_of_the_k_point_error": true, "anisotropy_field_T": 0.23, "magnetic_hardness_parameter": 0.28, "bound_on_the_energy_product_kJ_per_m3": 229, "spin_magnetisation_T": 1.49, "orbital_moments_μB": {"spins along c": {"Fe": 0.054, "Co": 0.078, "Ni1": 0.044, "Ni2": 0.041, "Ni3": 0.042}, "spins along a": {"Fe": 0.053, "Co": 0.077, "Ni1": 0.048, "Ni2": 0.045, "Ni3": 0.041}}}, "ground_state": {"method": "r²SCAN", "program": "dft", "energy_above_hull_meV_per_atom": 25, "magnetic_order": "ferromagnetic"}, "notes_on_the_results": {"notes": ["Spin–orbit coupling is added to the collinear state by second variation. In r²SCAN the spin moments within atomic spheres are Fe 3.07, Co 1.96, Ni1 0.79, Ni2 0.78, Ni3 0.76 μB. The magnetic atoms are taken to be those of Fe, Co, Ni1, Ni2 and Ni3.", "The easiest direction is c. Spins along a cost 0.0091 meV per magnetic atom more, and along b, the hardest, 0.0375. The barrier between the first two is K = 0.135 MJ/m³, to within about 0.023 from the k-points and how they are summed.", "In meV per magnetic atom, the energy along a less that along c is made of +0.0018 from spin–orbit coupling in second variation with smearing, +0.0015 from removing the smearing and +0.0058 from the dipolar fields between the atoms (without a sample's shape). Half the change in each element's spin–orbit energy is Fe −0.0014, Co +0.0113, Ni −0.0082. That splits what two elements cause together equally between them, and would add up to the first part if second order were exact. The shares leave out what removing the smearing adds, so they are at best a rough guide to which element causes the anisotropy.", "Orbital moments are means over a site's atoms, projected on orthogonalised (Löwdin) atomic orbitals, in second variation, and positive where parallel to the atom's spin.", "The elements' parts nearly cancel, so second variation may be far off a self-consistent result.", "The dipolar part is summed over the spin density of the run without spin–orbit coupling. It leaves out each atom's field on itself, taking an atom to be all the points that lie nearest to it. With touching spheres as the atoms, it would be +0.0057 meV per magnetic atom, in place of +0.0058.", "In its projected form, r²SCAN sees the spin density only along the direction that is being tested, so a tilt of the spins away from that direction has no exchange field.", "The finest k-mesh has 3,960 points. The directions' energies are summed on it by tetrahedra, which have no smearing but converge more slowly with the k-mesh. The density, the spin and orbital moments and the elements' shares have a Gaussian smearing of 0.1 eV. The PAW data and the cutoff, of 561 eV, are the defaults of the DFT code."]}, "run_times": {"this_property": ["r²SCAN single point (10 atoms, 495 k-points, spin-polarised): 90 s on 8 vCPUs (Intel Xeon).", "NumPy and SciPy, dipolar sum over the spin density: 10 s on 8 vCPUs (Intel Xeon).", "r²SCAN single point with force-theorem magnetic anisotropy, continued from the converged state (10 atoms, 495 k-points, 3,960-point k-mesh for the non-self-consistent bands, spin-polarised): 14 min on 8 vCPUs (Intel Xeon).", "Together these used 2.1 vCPU-hours."]}}